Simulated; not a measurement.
{"material": "amorphous Ga₂O₃", "defect": "Cd in place of Ga", "method": "These results are calculated by density functional theory, in the hybrid HSE06 unless a key names another functional. The film is modelled by 6 periodic cells, with no surface, which were chosen from 8 for a low energy and a wide gap. First the learned potential PET-MAD-S 1.6 quenched them from the melt at about 50 K/ps, with springs to keep hot anions from pairing. r²SCAN then aged each by keeping whichever of over 100 local disturbances lowered it, and r²SCAN+rVV10 relaxed it to zero stress. Plain r²SCAN then relaxed its atoms once more. Each site is a random Ga atom of a cell. The film only relaxes about the defect, and isn't melted or annealed with it, so an impurity that was there during growth may be bonded otherwise. Our plane-wave PAW DFT code relaxed each charge at fixed volume and spin, first in r²SCAN (500 eV) from distorted starts and from the neighbouring charges' structures, and then in HSE06 (450 eV) from the best of those, at the k-point (¼, ¼, ¼), with Γ too for the band edges. Spin–orbit coupling and zero-point motion are left out. Charged cells have Kumagai and Oba's correction, and vertical levels that of Gake et al., both in our own code, with the film's dielectric constants from perturbation theory in r²SCAN, at Γ in one to three of its cells.", "known_error": "In our tests, mostly on vacancies, H and main-group guests in oxides and nitrides, a site's thermodynamic level in HSE06 moved by 0.05 eV in VASP at the same structures (root mean square), by 0.2 in a cell four times as large, and by 0.2 with 60% more starts, which moved a mean of six sites by 0.1. Most hardly moved, and a few by 1 eV or more. Those starts moved HSE06's vertical levels by 0.4 eV, and formation energies in both HSE06 and r²SCAN by 0.2, apart from two sites in Si₃N₄. Where we compared them, HSE06's gaps of such cells lay from about 1.5 eV under measured ones (SiO₂ and AlN) to about 1 over (Nb₂O₅), so whether a level near an edge is in a real film's gap isn't settled.", "check_against_measurements": "In HSE06, eleven vertical levels in amorphous oxides were 0.9 eV from measured absorption, photoemission and detrapping energies (root mean square), which misses our bar of 0.6, though an absorption also has the attraction that these leave out. The error in a change was 1.2 eV, against 2.1 for predicting none. HSE06's thermodynamic levels in two silicate glasses failed against redox potentials in melts: under 80% of pairs were in order, and changes were worse than predicting none. A melt compensates each charge and these cells don't, and the errors follow the defect's charge, by about 1 eV for each unit.", "definitions": "A level is the Fermi level at which two relaxed charges are equal in energy, whatever barrier lies between them. A vertical level keeps the atoms of its first charge, and has no attraction between electron and hole. Each method's edges are its own highest filled and lowest empty levels of the same cell with nothing added. They can be tail states, and they and the film's own traps can lie on the miscoordinated atoms that a fast quench leaves. U is the level at which a charge gains an electron less that at which it loses one. It is given only at sites where every carrier is on or beside the defect, and the spin on the Cd changes in both steps with no bond between anions made or broken, so its mean needn't be the difference of the mean levels. A carrier counts as spread if under about half of it lies in a sphere of 15 atoms' volume. So small a cell can't hold a shallow, hydrogen-like state. A state with no unpaired electron is spin-restricted. Each method has its own state of each charge, which is the lowest that it found, except that one with a spread carrier has to be 0.7 eV lower to count, and one with a carrier trapped elsewhere 0.5 eV. Charges that weren't tried can be lower, as the film itself can trap further carriers. A bond is any contact within 0.45 Å of the covalent radii's sum that no third atom bridges at over 80°. Formation energies have the Fermi level at the method's own valence edge, and exchange atoms with hcp Cd and α-Ga. They leave out what the glass itself gained, where undoing the defect shows a gain. If the Cd held all the change, its formal valence would be the charge plus 3.", "charges_tried": ["0", "−1"], "sites": 6, "levels": [{"charges": "0/−1", "above_valence_edge_in_hse06_ev": {"mean": 1.24, "standard_deviation": 0.12, "sites": 6}, "below_conduction_edge_in_hse06_ev": {"mean": 2.51, "standard_deviation": 0.12, "sites": 6}, "above_valence_edge_by_site_in_hse06_ev": [1.29, 1.4, 1.31, 1.15, 1.06, 1.24], "above_valence_edge_in_r2scan_ev": {"mean": 0.58, "standard_deviation": 0.12, "sites": 6}, "notes_on_hse06": ["At all 6 sites the spin changes on the atoms beside the Cd, and hardly on the Cd itself."]}], "vertical_levels": [{"from_charge": "0", "to_charge": "−1", "above_valence_edge_in_hse06_ev": {"mean": 2.82, "standard_deviation": 0.24, "sites": 6}, "below_conduction_edge_in_hse06_ev": {"mean": 0.93, "standard_deviation": 0.26, "sites": 6}, "above_valence_edge_by_site_in_hse06_ev": [2.98, 2.92, 2.75, 3.11, 2.41, 2.72]}, {"from_charge": "−1", "to_charge": "0", "above_valence_edge_in_hse06_ev": {"mean": 0.24, "standard_deviation": 0.2, "sites": 5}, "below_conduction_edge_in_hse06_ev": {"mean": 3.52, "standard_deviation": 0.16, "sites": 5}, "above_valence_edge_by_site_in_hse06_ev": [0.3, 0.03, 0.51, null, 0.28, 0.07], "notes_on_hse06": ["At 1 of the 6 sites there is no value, as a carrier lay away from the defect, the orbital nearest the gap wasn't the defect's, the changed state wasn't found on it, or a calculation failed. The mean leaves such sites out."]}], "states_in_hse06": [{"charge": "0", "sites_by_where_its_carriers_lie": {"on or beside the defect": 6}, "sites_where_it_is_the_lowest_of_the_charges_tried_somewhere_in_the_gap": 6, "sites_by_unpaired_electrons": {"1": 6}, "sites_by_element_with_most_spin": {"O": 6}, "spin_on_the_added_Cd_where_the_state_has_unpaired_electrons": {"mean": 0.01, "standard_deviation": 0.02, "sites": 6}, "bonds_of_the_added_Cd": {"O": {"mean_number": 4.8, "mean_length_angstrom": 2.19}}, "formation_energy_in_r2scan_ev": {"mean": 3.93, "standard_deviation": 0.38, "sites": 6}}, {"charge": "−1", "sites_where_it_is_the_lowest_of_the_charges_tried_somewhere_in_the_gap": 6, "sites_by_unpaired_electrons": {"0": 6}, "bonds_of_the_added_Cd": {"O": {"mean_number": 4.8, "mean_length_angstrom": 2.19}}, "formation_energy_in_r2scan_ev": {"mean": 4.51, "standard_deviation": 0.45, "sites": 6}}], "film": {"cells": 6, "atoms_in_a_cell": {"Ga": 42, "O": 63}, "atoms_of_all_its_cells_by_number_of_bonds_in_r2scan": {"Ga": {"4": 111, "5": 120, "6": 21}, "O": {"2": 10, "3": 322, "4": 46}}, "density_in_r2scan_rvv10_g_per_cm3": 5.35, "static_dielectric_constant_in_r2scan": 11.3, "electronic_dielectric_constant_in_r2scan": 3.55, "gap_in_hse06_ev": 3.75, "gap_in_r2scan_ev": 2.55, "cells_found_to_trap_one_hole_stably_with_nothing_added_in_hse06": "6 of 6", "level_of_that_hole_above_valence_edge_in_hse06_ev": {"mean": 0.84, "standard_deviation": 0.19, "sites": 6}, "cells_found_to_trap_one_electron_stably_with_nothing_added_in_hse06": "0 of 6"}, "run_times": ["a batch of r²SCAN relaxations in our DFT code, 55 runs (105 atoms): 14 to 737 s each on 16 vCPUs (AMD EPYC).", "a batch of r²SCAN single points in our DFT code, 6 runs (105 atoms): 9 to 13 s each on 16 vCPUs (AMD EPYC).", "a batch of HSE06 relaxations in our DFT code, 27 runs (105 atoms): 66 to 2,249 s each on 16 vCPUs (AMD EPYC).", "a batch of HSE06 single points in our DFT code, 12 runs (105 atoms): 29 to 354 s each on 16 vCPUs (AMD EPYC)."]}